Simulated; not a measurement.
{"formula": "KGdMnS3", "space_group": "Cmcm", "property": "band gap", "method": {"name": "HSE06, without phonons or spin–orbit coupling", "program": "dft", "known_error": "In our tests on 44 magnetic insulators of 3d metals, HSE06 missed the measured gap, mostly an edge of absorption, by 0.7 eV on average, and was usually too wide."}, "notes": ["Whether the gap is direct is judged in the zone of the magnetic cell, which is twice as large as the crystal's primitive cell and folds its bands.", "Excitations within a partly filled d shell can absorb light far below this gap.", "HSE06 with spin–orbit coupling isn't set up here for magnets.", "The remaining notes are on the crystal's structure and ground state.", "r²SCAN+rVV10 can choose the wrong magnetic order, or give one to a crystal that really has none."], "values": {"band_gap_eV": 3.03, "gap_type": "indirect", "least_direct_gap_eV": 3.09, "band_gap_with_spin_orbit_eV": null}, "structure": {"cell": {"a": 4.034, "b": 13.836, "c": 10.714}, "sites": [["K", "4c", 0, 0.2575, 0.25], ["Gd", "4a", 0, 0, 0], ["Mn", "4c", 0, 0.5366, 0.25], ["S", "4c", 0, 0.9391, 0.25], ["S", "8f", 0, 0.3728, 0.5655]], "relaxed_in": "r²SCAN+rVV10", "starting_structure": "a calculated one from the Open Quantum Materials Database"}, "ground_state": {"method": "r²SCAN+rVV10", "program": "dft", "energy_above_hull_meV_per_atom": 36, "band_gap_eV": 1.97, "magnetic_order": "antiferromagnetic"}, "run_times": {"this_property": ["HSE06 single point with band energies (24 atoms, 12 k-points, bands at 6 k-points, spin-polarised): 94 s on 32 vCPUs (Intel Xeon)."]}}